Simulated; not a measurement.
{"step": "Mo(C2H5)* → Mo* + C2H5*", "face": "Mo(110)", "about": "Part of a network of reactions for the thermal atomic layer deposition of Mo on itself. The slab was cut from the crystal at rev-vdW-DF2's lattice (a = 3.149 Å), and is 6.7 Å thick, with its lowest 50% of atoms held. In rev-vdW-DF2's tests of this slab with Cl, CO and an adatom, a finer k-mesh than the energies' moved an energy of adsorption by up to 0.03 eV (1.5%), a wider cell (where the site was the same) by 0.02 eV (0.8%), and more held layers by 0.02 eV (0.9%), where the percentages are of those energies' mean size. ", "method": "Plane-wave PAW DFT in our DFT code. rev-vdW-DF2 made the structures and vibrations, from starts that learned potentials proposed, and r²SCAN+rVV10, optB88-vdW and RPBE are single points on those structures. optB88-vdW is close kin to rev-vdW-DF2, so their agreement shows little, and RPBE has no dispersion, so it binds large fragments too weakly. A star marks what is adsorbed. Each fragment is alone in its cell on a clean face, where a film that grows is crowded and rough. Energies are electronic, with no zero-point energy unless they say so. The slab is Mo64, with its lowest 32 atoms held, in a cell of 1.12 nm² by 25 Å, with a dipole correction. Its k-mesh is 2×2 shifted for structures and 3×3 for energies, which are extrapolated from a Gaussian smearing of 0.2 eV. Each energy had a search for lower electronic states. rev-vdW-DF2's also tested for a magnet, and the other methods have spin only where it found one. Wavenumbers are with the slab held still, so by the reduced mass the stretch of a bond to one of its atoms is too low, by up to about half where that atom is much the lighter. Reactants and products are each at their lowest found, and apart, from runs that aren't among those timed here. Atoms count as bonded within 1.22 times the sum of their covalent radii plus 0.1 Å, and hollows of different stacking aren't told apart.", "search": "The learned potential PET-MAD began 18 scans and 40 guesses with the bonds half made, and refined the lowest, which it also tried at 24 other places. Another learned potential climbed from 32 copies of the lowest tops. DFT tried 4 of the lowest paths, and a lower one may exist. Moves between sites and conformers are taken to be faster than the step. One calculator jumped between all these structures, which is the likely cause of any warning on its trajectory's energy.", "known_errors": ["Against 15 barriers of small molecules on Ru, Rh, Ir and NiAl, derived from measurements (three are those of functionals that match molecular beams, one of them RPBE), the mean absolute error was 0.41 eV (46% of the mean size) in rev-vdW-DF2, 0.50 (55%) in r²SCAN+rVV10, 0.35 (39%) in optB88-vdW and 0.16 (18%) in RPBE. On average rev-vdW-DF2 put the 7 from the gas 0.56 eV (77%) too low, the 5 splittings on the surface 0.29 eV (31%) too low and the 3 recombinations 0.28 eV (22%) too high. In rev-vdW-DF2, 29 differences between them of over 0.2 eV (0.87 on average) were 58% off, and 86% had the right sign. So rev-vdW-DF2 missed our pass mark (0.2 eV and 25%, with differences under 50% off and 85% right in sign). RPBE met it. Trends between faces are barely tested. No measured case had a halogen, a precursor or a large ligand, or was on Mo or a silicide.", "In all 26 whole reactions that were checked against tabulated enthalpies (of metal halides, carbonyls and RuO₄), all four methods put the way from the gaseous precursor to the film too far uphill, by a mean 1.6 to 1.9 eV a molecule (47% to 57% of the mean size). Their spread doesn't show this error, and how it's shared among the steps is unknown.", "A random 162 steps were searched again on PET-MAD alone, about three times as hard and from another seed. In rev-vdW-DF2 its top was over 0.1 eV lower (about 14% of a typical barrier) in 24, and that much higher in 11. Only 10 of the lower ones were converged saddles that lead to the products, and those were at most 0.5 eV lower.", "As a test of the program alone, VASP made r²SCAN+rVV10 single points on the same structures for 1099 steps of smaller fragments without spin. Its barriers differed from our DFT code's by a mean 0.004 eV (0.6% of their mean size), and by at most 0.03."], "outcome": "The top is a saddle that was converged on DFT's forces, with a negative curvature along its mode. DFT relaxations from its two sides gave the structures before and after it. Those could stop at 0.05 eV/Å, so either may be a shelf and no true minimum.", "top_above_the_reactants_eV": {"rev-vdW-DF2": 0.15, "r²SCAN+rVV10": 0.15, "optB88-vdW": 0.12, "RPBE": 0.23, "range": "0.11 eV, 68% of their mean size (0.03 eV without RPBE)"}, "reaction_energy_eV": {"rev-vdW-DF2": -0.36, "r²SCAN+rVV10": -0.41, "optB88-vdW": -0.32, "RPBE": -0.21, "range": "0.20 eV, 62% of their mean size (0.09 eV without RPBE)", "signs": "agree"}, "rates": {"about": "By transition-state theory, at kT/h over the highest in free energy of the top and the two sides, with no tunnelling, diffusion or count of equivalent paths. Where two fragments meet, a constant is per site, and is to be multiplied by both coverages. The adsorbate's atoms vibrate harmonically on a rigid slab, with imaginary modes and those under 50 cm⁻¹ raised to that, which understates the entropy of what is loosely bound.", "°C": [200, 300, 400], "forward": {"rev-vdW-DF2_zero_point_change_to_the_top_eV": -0.02, "rev-vdW-DF2_prefactor_over_the_top_at_300_°C_per_s": "2.9e+12", "log10_rate_constant_per_s": {"rev-vdW-DF2": [11.0, 11.3, 11.5], "r²SCAN+rVV10": [11.0, 11.3, 11.5], "optB88-vdW": [11.4, 11.6, 11.7], "RPBE": [10.2, 10.6, 10.9], "range": [1.2, 1.0, 0.8], "range_without_RPBE": [0.4, 0.3, 0.2]}}, "backward": {"rev-vdW-DF2_zero_point_change_to_the_top_eV": -0.01, "rev-vdW-DF2_prefactor_over_the_top_at_300_°C_per_s": "7.2e+12", "log10_rate_constant_per_s": {"rev-vdW-DF2": [7.4, 8.4, 9.1], "r²SCAN+rVV10": [6.9, 8.0, 8.8], "optB88-vdW": [8.2, 9.1, 9.7], "RPBE": [8.2, 9.1, 9.7], "range": [1.3, 1.1, 0.9], "range_without_RPBE": [1.3, 1.1, 0.9]}}}, "in_rev-vdW-DF2": {"apart": {"Mo(C2H5)*": "Mo to 4 Mo; C to 1 Mo; H to 1 Mo", "Mo*": "Mo to 4 Mo", "C2H5*": "C to 3 Mo; H to 1 Mo (×3); C to 1 Mo"}, "along_the_path": {"before": {"eV_against_the_top_on_the_structures_mesh": -0.01, "parting_Mo1–C2_Å": 2.5, "bonded": "Mo to 4 Mo; C to 1 Mo"}, "top": {"eV_against_the_top_on_the_structures_mesh": 0.0, "parting_Mo1–C2_Å": 2.6, "bonded": "Mo to 4 Mo; C to 1 Mo"}, "after": {"eV_against_the_top_on_the_structures_mesh": -0.39, "parting_Mo1–C2_Å": 4.03, "bonded": "Mo to 4 Mo; C to 3 Mo; H to 1 Mo (×3); C to 1 Mo"}}, "at_the_top": {"bonds_to_the_slab_Å": {"Mo1–Mo(s)": [2.39, 2.42, 2.56, 3.13], "C2–Mo(s)": [2.27]}, "own_bonds_Å": {"Mo1–C2": 2.6, "Mo1–H3": 2.16, "C2–H3": 1.14, "C2–H4": 1.12, "C2–C5": 1.53, "C5–H6": 1.11, "C5–H7": 1.12, "C5–H8": 1.1}, "bader_charge_e": -0.41, "bader_charges_e": {"Mo1": 0.07, "C2": -0.34, "H3": -0.08, "H4": -0.03, "C5": 0.02, "H6": 0.01, "H7": -0.06, "H8": -0.0}, "work_function_eV": {"clean": 4.84, "with_it": 4.24}, "d_band_centre_of_the_bonded_atoms_when_clean_eV": -0.21, "largest_move_of_a_slab_atom_Å": 0.14, "wavenumbers_cm-1": "13i 82 102 129 153 212 234 253 382 560 850 933 971 1141 1158 1336 1363 1391 1439 2514 2722 2729 2913 2994", "structure_Å": "Mo1 0.00 0.00 1.83; C2 2.19 -1.31 2.29; H3 1.73 -0.54 3.00; H4 3.26 -0.97 2.38; C5 2.05 -2.69 2.95; H6 2.50 -2.73 3.96; H7 2.59 -3.48 2.37; H8 1.00 -3.00 3.03; Mo(s) 0.59 1.47 0.03; Mo(s) 1.54 -1.14 0.12; Mo(s) -2.15 1.47 0.08; Mo(s) -1.22 -1.10 0.05"}}, "run_times": ["a search for a fragment's poses with the learned potential PET-MAD (72 atoms): 559 s on 16 vCPUs (Intel Xeon).", "a search for a step's saddles with the learned potential PET-MAD (72 atoms): 497 s on 16 vCPUs (Intel Xeon).", "rev-vdW-DF2 search for a saddle and its ends in our DFT code, with the learned potential PET-MAD choosing the steps, 2 runs (72 atoms): 415 to 1,403 s each on 16 vCPUs (AMD EPYC, Intel Xeon).", "rev-vdW-DF2 relaxation of a slab in our DFT code (64 atoms): 29 s on 16 vCPUs (AMD EPYC).", "rev-vdW-DF2 single point on a slab in our DFT code, with a search for lower electronic states, 3 runs (64 to 72 atoms): 20 to 321 s each on 16 vCPUs (AMD EPYC).", "r²SCAN+rVV10 single point on a slab in our DFT code, with a search for lower electronic states, 2 runs (64 to 72 atoms): 143 to 166 s each on 16 vCPUs (AMD EPYC).", "optB88-vdW single point on a slab in our DFT code, with a search for lower electronic states, 2 runs (64 to 72 atoms): 41 to 72 s each on 16 vCPUs (AMD EPYC, Intel Xeon).", "RPBE single point on a slab in our DFT code, with a search for lower electronic states, 2 runs (64 to 72 atoms): 38 to 45 s each on 16 vCPUs (AMD EPYC).", "searches for saddles and their ends with a learned potential, and not DFT (72 atoms): 16 s on one shared H100.", "rev-vdW-DF2 force constants of an adsorbate by finite differences in our DFT code, 2 runs (72 atoms): 387 to 677 s each on 16 vCPUs (AMD EPYC, Intel Xeon)."]}